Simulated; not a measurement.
{"formula": "MgMoRu2", "space_group": "P4/mmm", "property": "relaxed structure and formation energy", "method": {"name": "r²SCAN", "program": "dft", "known_error": "On alloys and other crystals with few anions or none in our tests, it missed measured formation enthalpies by 0.05 eV per atom and volumes by 1.5% on average. Its competing phases and elements may have used any of our builds. Put on one zero, their energies agreed within 0.13 meV per atom in nine of ten, but about one magnetic run in fifty ended in another state."}, "notes": ["A learned potential took the relaxation's first steps, and DFT finished it. No distortion of lower symmetry was looked for, except any that an order of spins or orbitals brings, so the crystal may be unstable against one.", "The hull is built from a list of measured and predicted phases of these elements, in the same method. Most of those were relaxed by a learned potential and then loosely by DFT, which in a few left the potential's cell as it was.", "In our tests the cohesive energies of 22 transition metals missed by 0.4 eV per atom on average, and a compound carries its elements' errors in proportion.", "The states at the Fermi level are averaged over about 0.1 eV.", "The formation energy is relative to hcp Mg, bcc Mo and hcp Ru."], "values": {"formation_energy_eV_per_atom": -0.071, "energy_above_hull_meV_per_atom": 32, "cohesive_energy_eV_per_atom": 5.05, "band_gap_eV": 0.0, "states_at_fermi_level_per_eV_per_atom": 0.5, "unenhanced_sommerfeld_coefficient_mJ_per_K2_per_mol_of_atoms": 1.18, "density_g_per_cm3": 9.04, "volume_Å3_per_atom": 14.81, "magnetic_order": "none", "dimensions_of_bonding": 3, "is_polar": false, "nearest_neighbours_Å": {"Mo–Ru": 2.63, "Mg–Ru": 2.73}, "neighbours": {"Mg": "8 Ru at 2.73 Å, 4 Mg at 3.07 Å and 2 Mo at 3.13 Å", "Mo": "8 Ru at 2.63 Å, 4 Mo at 3.07 Å and 2 Mg at 3.13 Å", "Ru": "4 Mo at 2.63 Å, 4 Mg at 2.73 Å and 5 Ru (1 at 2.95 and 4 at 3.07 Å)"}, "lowest_mixture_of_other_formulas": [{"formula": "MoRu3", "space_group": "P6_3/mmc", "share_of_atoms": 0.444, "formation_energy_eV_per_atom": -0.05, "structure_is_from": "the Materials Project"}, {"formula": "Mg3Ru2", "space_group": "P4_132", "share_of_atoms": 0.417, "formation_energy_eV_per_atom": -0.138, "structure_is_from": "the Materials Project"}, {"formula": "Mo", "share_of_atoms": 0.139}], "energy_above_that_mixture_meV_per_atom": 9}, "structure": {"cell": {"a": 3.074, "c": 6.27}, "sites": [["Mg", "1a", 0, 0, 0], ["Mo", "1b", 0, 0, 0.5], ["Ru", "2h", 0.5, 0.5, 0.2644]], "relaxed_in": "r²SCAN", "before_relaxation": {"source": "a calculated one from the Alexandria database", "space_group": "P4/mmm", "cell": {"a": 3.096, "c": 6.302}, "sites": [["Mg", "1a", 0, 0, 0], ["Mo", "1b", 0, 0, 0.5], ["Ru", "2h", 0.5, 0.5, 0.2625]]}}, "notes_on_the_results": {"notes": ["The crystal lies 32 meV per atom above another structure of this formula, one built by analogy with a form of MgWRu₂, in space group Fm-3m. That structure has a formation energy of −0.103 eV per atom and 14.5 Å³ per atom, and is listed with 4 atoms in its primitive cell. On its own mesh of k-points, that structure's gap is zero in r²SCAN.", "No lower state came from starting with parallel or opposed spins. The first, coarse run had moments, which died in the relaxation."]}, "run_times": {"relaxation_and_ground_state": ["The learned potential PET-MAD, first guess at the structure, which DFT may not use (4 atoms): 15 s on 4 vCPUs (AMD EPYC).", "r²SCAN single point, 9 runs: from 4 s (4 atoms, 144 k-points, spin-polarised) to 11 s (8 atoms, 256 k-points, spin-polarised, light settings) on 4 vCPUs (AMD EPYC), summing to 60 s.", "r²SCAN relaxation, 2 runs (4 atoms, 576 k-points, spin-polarised, 6 steps): 10 to 11 s each on 4 vCPUs (AMD EPYC).", "r²SCAN relaxation (4 atoms, 3,388 k-points, 6 steps): 9 s on 16 vCPUs (AMD EPYC).", "r²SCAN single point with band energies (4 atoms, 810 k-points, bands at 325 k-points): 8 s on 4 vCPUs (AMD EPYC).", "Together these used 9.3 vCPU-minutes."]}}